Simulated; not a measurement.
{"formula": "KFeF4", "space_group": "Cmcm", "property": "magnetocrystalline anisotropy and orbital moments", "method": {"name": "r²SCAN with spin–orbit coupling, in the projected form, by second variation, without the spins' canting", "program": "dft", "known_error": "On insulators with first-row d³ or high-spin d⁵ ions in our tests, it missed the measured anisotropy by up to 0.35 meV per magnetic atom. On eight of those in the DFT code, second variation missed by up to 0.13 meV, which was half of that crystal's measured value, and gave the wrong sign for one with a tiny anisotropy. r²SCAN has no unique form for spins that can tilt. On 60 random magnets with small cells, in the DFT code but with older PAW data and coarser k-meshes, the spin–orbit part in its multicollinear form, which we trust less, differed from the projected form's by a median of 21%, and had the other sign for 6."}, "notes": ["The anisotropy is for 0 K, and includes the dipolar energy. We haven't tested the orbital moments against measurements.", "An element's sites are numbered as they come in the structure.", "The remaining notes are on the crystal's structure and ground state.", "In our tests on five chlorides and bromides, the gap in r²SCAN with a U was up to 1.5 eV too narrow. We have tested no fluoride, whose gap may be several eV too narrow.", "r²SCAN+U can choose the wrong magnetic order, or give one to a crystal that really has none."], "structure": {"cell": {"a": 3.942, "b": 12.135, "c": 7.661}, "sites": [["K", "4c", 0, 0.2712, 0.25], ["Fe", "4a", 0, 0, 0], ["F", "4b", 0, 0.5, 0], ["F", "4c", 0, 0.0379, 0.25], ["F", "8f", 0, 0.1518, 0.5508]], "relaxed_in": "r²SCAN+U (U = 2.5 eV on Fe)", "starting_structure": "a calculated one from the Materials Project"}, "values": {"anisotropy_constant_MJ_per_m3": 0.05, "anisotropy_energy_meV_per_magnetic_atom": 0.028, "easy_axis": "[0.15 1 0]", "hard_axis": "[1 −0.02 0]", "direction_is_clear_of_the_known_error": false, "orbital_moments_μB": {"spins along [0.15 1 0]": {"Fe": 0.011}, "spins along c": {"Fe": 0.013}}}, "ground_state": {"method": "r²SCAN+U", "program": "dft", "energy_above_hull_meV_per_atom": 0, "magnetic_order": "antiferromagnetic"}, "notes_on_the_results": {"notes": ["In the calculated order, spins are opposed in all of the Fe–Fe pairs at 3.83 Å and in all at 3.94 Å. The real crystal's pattern can be another.", "Spin–orbit coupling is added to the collinear state by second variation. In r²SCAN the spin moments within atomic spheres are Fe ±3.95, F3 ±0.13 μB. This calculation leaves out the U, so its moments and gap differ from the ground state's. Without spin–orbit coupling, and on a rough k-mesh, the gap is about 2.5 eV.", "The easiest direction comes out as [0.15 1 0]. Spins along c cost 0.0284 meV per magnetic atom more, and along [1 −0.02 0], the hardest, 0.0415. The barrier between the first two is K = 0.050 MJ/m³. K is less than semilocal functionals usually miss by in an insulator, so which direction is easier isn't settled. The order has less symmetry than the crystal, and this is for the domain whose spins are reversed by the shortest step along [1 −1 0] and kept by that along [110].", "In meV per magnetic atom, the energy along c less that along [0.15 1 0] is made of −0.035 from spin–orbit coupling in second variation and +0.063 from the dipolar fields between the atoms (without a sample's shape). Half the change in each element's spin–orbit energy is K +0.001, Fe +0.010, F −0.043. That splits what two elements cause together equally between them, and would add up to the first part if second order were exact.", "Orbital moments are means over a site's atoms, projected on orthogonalised (Löwdin) atomic orbitals, in second variation, and positive where parallel to the atom's spin.", "The dipolar part is summed over the spin density of the run without spin–orbit coupling. It leaves out each atom's field on itself, taking an atom to be all the points that lie nearest to it. With touching spheres as the atoms, it would be +0.054 meV per magnetic atom, in place of +0.063.", "In its projected form, r²SCAN sees the spin density only along the direction that is being tested, so a tilt of the spins away from that direction has no exchange field. Symmetry lets the spins cant when they lie along some of these directions. The projected form leaves out the energy of that canting, which can exceed the whole anisotropy, and reverse its sign. Second variation in the multicollinear form, which includes canting but can also give an ion a false anisotropy, above all one of spin ½, would make the whole energy along c less that along [0.15 1 0] +0.113 meV per magnetic atom, in place of +0.028.", "The finest k-mesh has 192 points, with a smearing of 0.05 eV. The directions are compared by their free energies at that smearing. The PAW data and the cutoff, of 627 eV, are the defaults of the DFT code."]}, "run_times": {"this_property": ["r²SCAN single point (24 atoms, 24 k-points, spin-polarised): 18 s on 4 vCPUs (Intel Xeon).", "NumPy and SciPy, dipolar sum over the spin density: 17 s on 4 vCPUs (Intel Xeon).", "r²SCAN single point with force-theorem magnetic anisotropy, continued from the converged state, 3 runs (24 atoms, 24 k-points, spin-polarised): from 70 s to 4.4 min (192-point k-mesh for the non-self-consistent bands) on 4 vCPUs (Intel Xeon), summing to 8.8 min.", "Together these used 37 vCPU-minutes."]}}